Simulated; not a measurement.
{"formula": "Pd4GaSn", "space_group": "Pnma", "property": "Bader charges", "method": {"name": "r²SCAN, with Bader's analysis of the density", "program": "our DFT code", "known_error": "In our tests on over 100 crystals, our DFT code's and VASP's mean charges of an element differed by 0.01 e in the median, and by about 0.3 e at most, in perchlorates, where our DFT code's match a calculation with all the electrons."}, "notes": ["Sites are numbered by element in the order of the structure's list, and are given only where an element's atoms differ by 0.05 e or more.", "A Bader charge is not an oxidation state: in a salt it's usually smaller, and in an alloy it also counts how the atoms share the space.", "Our own script averages the atoms' charges, and gives any maximum of the density on a bond between two like atoms of a non-metal or metalloid to those atoms.", "Electrons between the atoms, as in an electride, count as an atom's unless the density has a maximum there.", "The values leave out spin–orbit coupling."], "values": {"mean_charges_e": {"Pd": -0.34, "Ga": 0.63, "Sn": 0.73}, "charges_of_unlike_sites_e": {"Pd1": -0.36, "Pd2": -0.32, "Pd3": -0.31, "Pd4": -0.37}, "mean_basin_volumes_Å3": {"Pd": 17.2, "Ga": 11.3, "Sn": 16.3}}, "structure": {"cell": {"a": 6.978, "b": 3.441, "c": 16.032}, "sites": [["Pd", "4c", 0.0091, 0.25, 0.0673], ["Pd", "4c", 0.0512, 0.25, 0.7927], ["Pd", "4c", 0.1286, 0.25, 0.5537], ["Pd", "4c", 0.1302, 0.25, 0.3437], ["Ga", "4c", 0.2544, 0.25, 0.9454], ["Sn", "4c", 0.2609, 0.25, 0.1869]], "relaxed_in": "r²SCAN", "starting_structure": "a calculated one from the Alexandria database"}, "ground_state": {"method": "r²SCAN", "program": "our DFT code", "energy_above_hull_meV_per_atom": 20, "magnetic_order": "none"}, "run_times": {"this_property": ["Our DFT code, r²SCAN single point with Bader charges (24 atoms, 252 k-points): 68 s on 16 vCPUs (Intel Xeon)."]}}